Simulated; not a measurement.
{"formula": "Ca2GeN2", "space_group": "Cmce", "property": "Bader charges", "method": {"name": "r²SCAN, with Bader's analysis of the density", "program": "our DFT code", "known_error": "In our tests on over 100 crystals, our DFT code's and VASP's mean charges of an element differed by 0.01 e in the median, and by about 0.3 e at most, in perchlorates, where our DFT code's match a calculation with all the electrons."}, "notes": ["A Bader charge is not an oxidation state: in a salt it's usually smaller, and in an alloy it also counts how the atoms share the space.", "Our own script averages the atoms' charges, and gives any maximum of the density on a bond between two like atoms of a non-metal or metalloid to those atoms.", "Electrons between the atoms, as in an electride, count as an atom's unless the density has a maximum there."], "caution": "The crystal's structure or ground state is in some doubt; see the notes after the results.", "values": {"mean_charges_e": {"Ca": 1.46, "Ge": 0.65, "N": -1.78}, "mean_basin_volumes_Å3": {"Ca": 12.5, "Ge": 18.5, "N": 17.5}}, "structure": {"cell": {"a": 5.025, "b": 10.839, "c": 11.519}, "sites": [["Ca", "8f", 0, 0.045, 0.1409], ["Ca", "8f", 0, 0.1424, 0.5536], ["Ge", "8f", 0, 0.2397, 0.3154], ["N", "8f", 0, 0.0721, 0.3573], ["N", "8f", 0, 0.157, 0.9429]], "relaxed_in": "r²SCAN", "starting_structure": "a guess, made by putting other elements into another crystal's structure, and relaxing or resizing it with learned potentials"}, "ground_state": {"method": "r²SCAN", "program": "our DFT code", "energy_above_hull_meV_per_atom": 6, "magnetic_order": "none"}, "notes_on_the_results": {"notes": ["The remaining notes are on the crystal's structure and ground state.", "The crystal lies 6 meV per atom above another structure of this formula, one from the Materials Project in space group P4_2/mbc.", "The ground state's bands, in r²SCAN, touch or overlap only slightly, and that functional can close a real gap."]}, "run_times": {"this_property": ["Our DFT code, r²SCAN single point with Bader charges (20 atoms, 320 k-points): 17 s on 16 vCPUs (AMD EPYC)."]}}